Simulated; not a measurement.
{"formula": "Ba2Fe4CP3", "space_group": "Amm2", "property": "relaxed structure and formation energy", "method": {"name": "r²SCAN", "program": "dft", "known_error": "On magnetic metals in our tests, it missed measured formation enthalpies by 0.08 eV per atom and volumes by 2% on average. Its competing phases and elements may have used any of our builds. Put on one zero, their energies agreed within 0.13 meV per atom in nine of ten, but about one magnetic run in fifty ended in another state."}, "notes": ["A learned potential took the relaxation's first steps, and DFT finished it. No distortion of lower symmetry was looked for, except any that an order of spins or orbitals brings, so the crystal may be unstable against one.", "The hull is built from a list of measured and predicted phases of these elements, in the same method. Most of those were relaxed by a learned potential and then loosely by DFT, which in a few left the potential's cell as it was.", "In our tests the cohesive energies of 22 transition metals missed by 0.4 eV per atom on average, and a compound carries its elements' errors in proportion.", "The states at the Fermi level are averaged over about 0.1 eV.", "A label such as Ba1 counts that element's sites, in the structure's order.", "Our list of phases has no other structure of this formula, so none was compared.", "r²SCAN puts the magnetic metals Cr, Fe and Co too low in energy beside many of their compounds, so one that has been made can seem unstable, most of all where that element is among its competing phases. In our tests, the formation energies of CoSb, Co₂P, Zr₂Co, HfCo₂, FeGe, FeSi and Cr₃Si lay about 0.1 to 0.2 eV per atom above measured ones, but those of Pt's alloys with Cr or Fe (CrPt₃, FePt, FePt₃ and Fe₃Pt) lay about as far below.", "r²SCAN can give a metal moments that are too large, or that the real one lacks, and can choose the wrong order."], "structure": {"cell": {"a": 5.304, "b": 5.394, "c": 12.479}, "sites": [["Ba", "2a", 0, 0, 0], ["Ba", "2b", 0.5, 0, 0.5024], ["Fe", "8f", 0.2388, 0.2412, 0.7419], ["C", "2a", 0, 0, 0.683], ["P", "2a", 0, 0, 0.3474], ["P", "2b", 0.5, 0, 0.1492], ["P", "2b", 0.5, 0, 0.8397]], "relaxed_in": "r²SCAN", "before_relaxation": {"source": "a calculated one, made by putting other elements into a structure from the Materials Project or the Crystallography Open Database and relaxing it with the learned potential PET-OMat", "space_group": "Amm2", "cell": {"a": 5.315, "b": 5.309, "c": 12.221}, "sites": [["Ba", "2a", 0, 0, 0], ["Ba", "2b", 0.5, 0, 0.4975], ["Fe", "8f", 0.2401, 0.2412, 0.7448], ["C", "2a", 0, 0, 0.6966], ["P", "2a", 0, 0, 0.3401], ["P", "2b", 0.5, 0, 0.1599], ["P", "2b", 0.5, 0, 0.8362]]}}, "values": {"formation_energy_eV_per_atom": -0.56, "energy_above_hull_meV_per_atom": 104, "cohesive_energy_eV_per_atom": 4.61, "band_gap_eV": 0.0, "states_at_fermi_level_per_eV_per_atom": 0.33, "unenhanced_sommerfeld_coefficient_mJ_per_K2_per_mol_of_atoms": 0.79, "density_g_per_cm3": 5.61, "volume_Å3_per_atom": 17.85, "magnetic_order": "antiferromagnetic", "kind_of_order_is_decided_in_this_method": true, "net_moment_μB_per_formula_unit": 0.0, "dimensions_of_bonding": 3, "is_polar": true, "nearest_neighbours_Å": {"Fe–C": 1.96, "Fe–P": 2.26, "Ba–P": 3.24}, "neighbours": {"Ba1 and Ba2": "6 P at 3.24 to 3.38 Å and 2 C at 3.48 to 3.53 Å [more C from 3.96 Å]", "Fe": "1 C at 1.96 Å, 3 P (1 at 2.26, 1 at 2.28 and 1 at 2.30 Å) and 4 Fe at 2.53 to 2.79 Å [FeCP₃ tetrahedron, angles 103 to 128°]", "C": "4 Fe at 1.96 Å and 4 Ba (2 at 3.48 and 2 at 3.53 Å)", "P1 and P2": "4 Fe at 2.28 to 2.30 Å and 4 Ba at 3.24 to 3.30 Å", "P3": "4 Fe at 2.26 Å and 4 Ba (2 at 3.32 and 2 at 3.38 Å)"}, "shortest_distances_of_other_pairs_Å": {"Ba–Fe": 3.54, "Ba–Ba": 3.78}, "lowest_mixture_of_other_formulas": [{"formula": "BaFe2P2", "space_group": "I4/mmm", "share_of_atoms": 0.583, "formation_energy_eV_per_atom": -0.812, "structure_is_from": "the Materials Project"}, {"formula": "Fe", "share_of_atoms": 0.167}, {"formula": "Ba5P4", "space_group": "Cmce", "share_of_atoms": 0.15, "formation_energy_eV_per_atom": -1.27, "structure_is_from": "the Materials Project"}, {"formula": "C", "share_of_atoms": 0.1}], "energy_above_that_mixture_meV_per_atom": 104}, "notes_on_the_results": {"notes": ["Through its 2 C and 6 P, each Ba shares faces with 4 Ba, edges with 4 Ba and 8 Fe, and corners with 16 Fe. Through its 1 C and 3 P, Fe shares edges with 4 Ba and 4 Fe, and corners with 8 Ba and 4 Fe (Fe–C/P–Fe 110 to 136°).", "The formation energy is relative to bcc Ba, ferromagnetic bcc Fe, graphite and black P (measured enthalpies usually start from red P or else from white P, which lies higher)."]}, "run_times": {"relaxation_and_ground_state": ["r²SCAN single point, 7 runs (10 atoms): from 14 s (288 k-points, light settings) to 46 s (288 k-points, spin-polarised, light settings) on 4 vCPUs (AMD EPYC), summing to 3.4 min.", "r²SCAN single point, 42 runs (spin-polarised): from 12 s (10 atoms, 216 k-points, light settings) to 50 s (20 atoms, 288 k-points) on 16 vCPUs, summing to 14 min.", "r²SCAN relaxation, 11 runs (spin-polarised): from 24 s (10 atoms, 200 k-points, 6 steps) to 55 s (20 atoms, 120 k-points, 7 steps) on 16 vCPUs (AMD EPYC), summing to 7.0 min.", "r²SCAN single point with band energies (20 atoms, 288 k-points, bands at 124 k-points, spin-polarised): 71 s on 16 vCPUs (AMD EPYC).", "Together these used 6.3 vCPU-hours."]}}